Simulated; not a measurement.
{"formula": "TaRuCu2", "space_group": "I4/mmm", "property": "relaxed structure and formation energy", "method": {"name": "r²SCAN", "program": "dft", "known_error": "On alloys and other crystals with few anions or none in our tests, it missed measured formation enthalpies by 0.05 eV per atom and volumes by 1.5% on average. Its competing phases and elements may have used any of our builds. Put on one zero, their energies agreed within 0.13 meV per atom in nine of ten, but about one magnetic run in fifty ended in another state."}, "notes": ["A learned potential took the relaxation's first steps, and DFT finished it. No distortion of lower symmetry was looked for, except any that an order of spins or orbitals brings, so the crystal may be unstable against one.", "The values with spin–orbit coupling rest on a further run, with no atom moved. All the others leave it out.", "The hull is built from a list of measured and predicted phases of these elements, in the same method. Most of those were relaxed by a learned potential and then loosely by DFT, which in a few left the potential's cell as it was.", "In our tests the cohesive energies of 22 transition metals missed by 0.4 eV per atom on average, and a compound carries its elements' errors in proportion.", "The states at the Fermi level are averaged over about 0.1 eV.", "The formation energy is relative to bcc Ta, hcp Ru and fcc Cu.", "Our list of phases has no other structure of this formula, so none was compared."], "values": {"formation_energy_eV_per_atom": -0.114, "energy_above_hull_meV_per_atom": 100, "cohesive_energy_eV_per_atom": 5.62, "band_gap_eV": 0.0, "states_at_fermi_level_per_eV_per_atom": 0.41, "unenhanced_sommerfeld_coefficient_mJ_per_K2_per_mol_of_atoms": 0.98, "density_g_per_cm3": 12.56, "volume_Å3_per_atom": 13.52, "magnetic_order": "none", "formation_energy_with_spin_orbit_eV_per_atom": -0.116, "band_gap_with_spin_orbit_eV": 0.0, "states_at_fermi_level_with_spin_orbit_per_eV_per_atom": 0.41, "dimensions_of_bonding": 3, "is_polar": false, "nearest_neighbours_Å": {"Cu–Cu": 2.57, "Ta–Ru": 2.57}, "neighbours": {"Ta": "4 Ru at 2.57 Å and 8 Cu at 2.74 Å [cuboctahedron]", "Ru": "4 Ta at 2.57 Å and 8 Cu at 2.74 Å [cuboctahedron]", "Cu": "4 Cu at 2.57 Å, 4 Ta at 2.74 Å and 4 Ru at 2.74 Å [cuboctahedron]"}, "shortest_distances_of_other_pairs_Å": {"Ta–Ta": 3.64, "Ru–Ru": 3.64}, "lowest_mixture_of_other_formulas": [{"formula": "TaRu", "space_group": "P2/m", "share_of_atoms": 0.5, "formation_energy_eV_per_atom": -0.429, "structure_is_from": "our own calculations"}, {"formula": "Cu", "share_of_atoms": 0.5}], "energy_above_that_mixture_meV_per_atom": 100}, "structure": {"cell": {"a": 3.636, "c": 8.185}, "sites": [["Ta", "2a", 0, 0, 0], ["Ru", "2b", 0, 0, 0.5], ["Cu", "4d", 0, 0.5, 0.25]], "relaxed_in": "r²SCAN", "before_relaxation": {"source": "a calculated one from the Alexandria database", "space_group": "I4/mmm", "cell": {"a": 3.675, "c": 8.258}, "sites": [["Ta", "2a", 0, 0, 0], ["Ru", "2b", 0, 0, 0.5], ["Cu", "4d", 0, 0.5, 0.25]]}}, "notes_on_the_results": {"notes": ["No lower state came from starting with parallel or opposed spins."]}, "run_times": {"relaxation_and_ground_state": ["The learned potential PET-MAD, first guess at the structure, which DFT may not use (4 atoms): 15 s on 4 vCPUs (AMD EPYC).", "r²SCAN single point, 8 runs: from 5 s (4 atoms, 600 k-points, spin-polarised, light settings) to 31 s (8 atoms, 300 k-points, spin-polarised, light settings) on 4 vCPUs, summing to 86 s.", "r²SCAN relaxation (4 atoms, 800 k-points, 5 steps): 5 s on 4 vCPUs (AMD EPYC).", "r²SCAN relaxation (4 atoms, 3,888 k-points, 6 steps): 7 s on 16 vCPUs (AMD EPYC).", "r²SCAN single point with band energies (4 atoms, 864 k-points, bands at 336 k-points): 9 s on 4 vCPUs (Intel Xeon).", "r²SCAN single point with density of states (4 atoms, 3,087 k-points): 19 s on 4 vCPUs (Intel Xeon).", "r²SCAN+SOC single point with density of states (4 atoms, 3,087 k-points): 9 s on 16 vCPUs (AMD EPYC).", "Together these used 13 vCPU-minutes."]}}